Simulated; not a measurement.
{"formula": "Tm2O2S", "space_group": "P-3m1", "property": "phonon spectrum", "method": {"name": "harmonic phonons by finite displacements in r²SCAN", "program": "Our DFT code for the forces and phonopy 4.13 for the interpolation, with our own scripts for the force constants and sums", "known_error": "In our tests of r²SCAN on insulators without moments, the highest optical frequency at Γ, without any longitudinal shift, was typically 1.3% from the measured one (91 crystals) and the entropy at 298 K 1.2% (62), with nine in ten within about 6 and 4%, but one soft polar mode was 30% too low."}, "notes": ["The force constants are from frozen waves at 8 distinct wavevectors, on a superlattice that is at least 12 Å across.", "The LO–TO splitting is from Born charges and ε∞ found by perturbation theory in our DFT code with r²SCAN.", "The optical frequencies at Γ are without the shift of the longitudinal modes.", "The sums over the modes are given whether or not the crystal survives to each temperature, and leave out anharmonicity and thermal expansion.", "The sums also lack the part of the 4f electrons that are held in the core.", "An instability between the calculated wavevectors could be missed, as could a weak one to a uniform strain.", "The Debye temperature is that of a Debye spectrum with the same mean frequency, and can lie far from the usual one, which rests on the sound waves.", "The dispersion's lines are in the reciprocal axes of the conventional cell, and run from Γ up to the wave that doubles the primitive cell. A point with * is interpolated, which is least sure for the lowest branches, and can make a real mode imaginary. At ζ = 0 the longitudinal modes have their shift for that direction.", "Our tests of these vibrations against measurement had no crystal with a partly filled 4f shell in the core.", "The remaining notes are on the crystal's structure and ground state.", "Tm is calculated as trivalent, with its 4f electrons held in the core, so their moment and levels are left out. Its PAW file is pslibrary's, regenerated with an added f projector that was set by agreement with VASP.", "Tm's empty 4f level may really lie below the conduction band, and narrow the gap.", "The gap in r²SCAN is usually too narrow, unless a real 4f level lies inside it."], "caution": "The crystal's structure or ground state is in some doubt; see the notes after the results.", "structure": {"cell": {"a": 3.714, "c": 6.49}, "sites": [["Tm", "2d", "1/3", "2/3", 0.284], ["O", "2d", "1/3", "2/3", 0.6289], ["S", "1a", 0, 0, 0]], "relaxed_in": "r²SCAN", "starting_structure": "a measured one from the Crystallography Open Database"}, "values": {"has_imaginary_modes": false, "highest_frequency_cm-1": 572, "optical_frequencies_at_gamma_cm-1": [108, 108, 193, 207, 207, 252, 392, 392, 458, 466, 466, 495], "highest_longitudinal_frequency_at_gamma_cm-1": 571, "frequencies_at_zone_boundary_cm-1": {"A": [63, 63, 92, 92, 108, 151, 206, 206, 345, 397, 397, 462, 462, 494, 572], "L": [91, 100, 126, 129, 182, 211, 225, 254, 267, 349, 383, 392, 474, 530, 554], "M": [95, 119, 122, 125, 183, 195, 229, 251, 272, 348, 382, 392, 473, 521, 562]}, "dispersion_cm-1": {"(ζ, 0, 0)": {"ζ = 0": [0, 0, 0, 108, 108, 193, 207, 245, 252, 392, 458, 466, 466, 495, 538], "ζ = 1/8*": [36, 40, 67, 111, 122, 187, 211, 250, 253, 387, 420, 466, 479, 497, 544], "ζ = 1/4": [66, 75, 117, 121, 150, 174, 219, 255, 260, 370, 387, 449, 470, 517, 552], "ζ = 3/8*": [87, 101, 123, 135, 176, 180, 226, 253, 268, 353, 375, 416, 474, 522, 558], "ζ = 1/2": [95, 119, 122, 125, 183, 195, 229, 251, 272, 348, 382, 392, 473, 521, 562]}, "(ζ, ζ, 0)": {"ζ = 0": [0, 0, 0, 108, 108, 193, 207, 245, 252, 392, 458, 466, 466, 495, 538], "ζ = 1/6*": [79, 83, 121, 134, 155, 171, 225, 257, 258, 370, 382, 432, 474, 527, 547], "ζ = 1/4": [103, 109, 123, 156, 174, 180, 240, 257, 258, 352, 370, 398, 486, 538, 540], "ζ = 1/3*": [114, 114, 121, 171, 179, 179, 251, 251, 258, 346, 377, 377, 495, 537, 537], "ζ = 1/2": [95, 119, 122, 125, 183, 195, 229, 251, 272, 348, 382, 392, 473, 521, 562]}, "(0, 0, ζ)": {"ζ = 0": [0, 0, 0, 108, 108, 193, 207, 207, 341, 392, 392, 466, 466, 495, 571], "ζ = 1/8*": [21, 21, 33, 106, 106, 189, 207, 207, 342, 392, 392, 465, 465, 495, 571], "ζ = 1/4*": [40, 40, 65, 102, 102, 178, 207, 207, 343, 394, 394, 464, 464, 495, 571], "ζ = 3/8*": [55, 55, 93, 96, 96, 162, 206, 206, 344, 396, 396, 463, 463, 494, 571], "ζ = 1/2": [63, 63, 92, 92, 108, 151, 206, 206, 345, 397, 397, 462, 462, 494, 572]}}, "density_of_states": {"bin_width_cm-1": 40, "percent_of_modes": [0, 3, 14, 10, 11, 7, 13, 0, 4, 11, 4, 6, 3, 11, 1]}, "mean_frequency_cm-1": 282, "mean_frequency_by_element_cm-1": {"Tm": 139, "O": 439, "S": 253}, "debye_temperature_of_the_mean_frequency_K": 541, "widest_gap_cm-1": 0, "zero_point_energy_meV_per_atom": 52.4, "vibrational_free_energy_meV_per_atom": {"50 K": 52, "100 K": 50, "200 K": 38, "298 K": 18, "600 K": -84, "1000 K": -277}, "vibrational_entropy_J_per_K_mol_atoms": {"50 K": 1.8, "100 K": 6.6, "200 K": 16.2, "298 K": 23.9, "600 K": 39.7, "1000 K": 52.1}, "isochoric_heat_capacity_J_per_K_mol_atoms": {"50 K": 4.1, "100 K": 10.2, "200 K": 17.6, "298 K": 20.9, "600 K": 23.8, "1000 K": 24.5}, "isochoric_specific_heat_at_298_K_J_per_g_K": 0.26, "mean_on_site_force_constant_N_per_m": {"Tm": 233, "O": 190, "S": 127}, "rms_displacement_along_one_axis_at_298_K_Å": {"Tm": 0.061, "O": 0.071, "S": 0.071}, "rms_displacement_along_one_axis_at_0_K_Å": {"Tm": 0.029, "O": 0.052, "S": 0.047}, "rms_displacement_by_axis_at_298_K_Å": {"Tm": {"c": 0.061, "perpendicular to c": 0.06}, "O": {"c": 0.069, "perpendicular to c": 0.071}, "S": {"c": 0.067, "perpendicular to c": 0.073}}}, "ground_state": {"method": "r²SCAN", "program": "our DFT code", "energy_above_hull_meV_per_atom": 0, "magnetic_order_without_4f_moments": "none"}, "notes_on_the_results": {"notes": ["The zone's boundary is listed only where a wave doubles the cell. The softest mode there has 93% of its kinetic energy on Tm, and moves the atoms mostly perpendicular to c. Tm moves furthest.", "The spectrum has no gap wider than 6 cm⁻¹.", "The remaining notes are on the crystal's structure and ground state.", "Learned potentials relaxed some other structures of this formula and put them higher, and DFT didn't calculate them, so one may still be lower."]}, "run_times": {"this_property": ["Our DFT code, r²SCAN single point, 22 runs: from 6 s (5 atoms, 288 k-points) to 33 s (10 atoms, 144 k-points) on 4 vCPUs (AMD EPYC), summing to 7.6 min.", "Our DFT code, r²SCAN single point, 19 runs (20 atoms, 72 k-points): 13 to 21 s each on 16 vCPUs (AMD EPYC), summing to 5.2 min.", "Our DFT code, r²SCAN DFPT permittivity and Born charges with their ground state (5 atoms, 144 k-points, 144-point k-mesh for the field's response in a reduced basis, 400-point k-mesh for the sum of the electric susceptibility): 47 s on 4 vCPUs (AMD EPYC).", "phonopy, phonon spectrum and thermal properties from given force constants (5 atoms): 2 s on 4 vCPUs (AMD EPYC).", "phonopy, phonon density of states from given force constants (5 atoms): 2 s on 4 vCPUs (AMD EPYC).", "phonopy, phonon dispersion from given force constants (5 atoms): 2 s on 4 vCPUs (AMD EPYC).", "Together these used 2.0 vCPU-hours."]}}